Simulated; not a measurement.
{"film": "amorphous In–Zn oxide (In:Zn = 1:5)", "defect": "one added H", "method": "Plane-wave PAW DFT in VASP 6.6.1, with the potentials In_d, Ga_d_GW, Zn, O and H, at 450 eV, in a periodic amorphous cell of about 72 metal atoms, made self-consistent at the one k-point (¼, ¼, ¼). Each run begins with a rough one in PBEsol, which in a charged cell gives a BRMIX warning, as it starts from neutral atoms. Every run is a single point at a structure that r²SCAN relaxed in our DFT code, in a cell that a learned potential had quenched. A defect's structure is a minimum from a search about one site. It needn't be the lowest there, nor its charge the stable one. The cell has one defect for about 100 O, and a uniform background cancels any charge. Its O are matched to the perfect film's by the least movement, which also names any vacant site, and a distance from the defect is from the nearest of that site and its H. r²SCAN and LAK are meta-GGAs, and HSE06 is a screened hybrid. A shift is a core electron's binding energy, as XPS sees it, less its element's mean in the perfect cell. An initial-state shift has no hole, and is that of the depth of r²SCAN's 1s level, for the metals too. A shift with the hole comes from the cost in total energy of taking an electron from one atom's O 1s, In 3d, Ga 2p or Zn 2p shell and out of the cell, while the valence electrons relax, without spin, and the atoms and the other core electrons are held. That cost less the 1s level's depth is set against its mean over eight O, or two atoms of that metal, drawn at random from the perfect cell, and the difference is added to the initial-state shift. A defect's cell is aligned with the perfect one on the levels of the half of the atoms that lie furthest from the defect. The atoms described are any hydroxyl's O, the nearest metal to any H on metal and, where electrons are trapped, the nearby metal or pair of metals whose spheres gain most s electrons in r²SCAN. Beside an H, those must also match the metals that hold the electrons in our DFT code. If that leaves no O or no metal, the most changed one is added, which is that within 4 Å whose 1s level the defect moves most, up or down. In, Ga and Zn count as bonded to O within 2.65, 2.35 and 2.5 Å, and to H within 2.45, 2.2 and 2.25, and H to O within 1.3.", "film's_making": "The film is modelled by 6 cubic, periodic and stoichiometric cells of 150 atoms, with no surface and no hydrogen of their own. A learned potential cooled each from a melt, at 30 K/ps from 1,900 to 700 K, at no pressure. Most compositions were cooled more slowly, but those like this one then tend to crystallise. 2 more of this film's cells were dropped for beginning to crystallise. r²SCAN relaxed the cells to zero pressure, though a cube keeps a shear stress of about 1 GPa, and aged them: it put a vacancy (neutral, and +2) or a proton at each O, or a hydride beside each metal atom, relaxed, undid that and relaxed again, and kept any form that was over 0.04 eV lower with no O–O or metal–metal bond. A wider search can still find lower ones. A sputtered or ALD film isn't made so, and its structure may differ.", "known_errors": "An initial-state shift can have the wrong sign beside a defect: in our first 450 or so defects, r²SCAN's hole added 0.4 to 1.0 eV at a hydroxyl, and took 0.3 to 1.0 eV from a metal with trapped electrons, 0.2 ± 0.1 from a hydride's metal and 0.1 ± 0.2 from an O beside a vacancy. Beside a charged defect that was alone, with no free carriers, the shifts would be roughly 0.2 eV higher for each positive charge and lower for each negative one, which can be 100% of them, and that isn't added. The few drawn atoms leave the zero of the shifts with a hole unsure by about 0.04 eV, or 8% of a shift of 0.5 eV. In five defects' cells, a cutoff of 600 eV or four k-points moved r²SCAN's shifts by at most 0.01 eV, or 2% of their mean size. Between gases, such shifts were within about 5% of those of PySCF with all electrons, though each metal had only two or three gases. No larger cell was tried, and no second code has repeated a film.", "lab_check": "Against hydroxyls' measured O 1s shifts in eight crystalline hydroxides and oxyhydroxides, r²SCAN's were 14% (0.16 eV) off on average, mostly too small, which passes our bar of 25%. LAK's and HSE06's were 12% off. In amorphous InGaZnO₄, ZnGa₂O₄ and ZnAl₂O₄, seven separations of O 1s from a metal's line, less the same in that metal's own oxide, were 92% (0.23 eV) off in r²SCAN, which misses that bar, though the sources themselves scatter by 0.1 to 0.3 eV. The shifts of metal–metal bonds in GaSe and InSe had the right sign and were 33% too small, but are too few for a test. No shift at a vacancy or a hydride was checked.", "series": "XPS shifts: added H atoms in amorphous In–Zn oxide (In:Zn = 1:5)", "cell": {"name": "cell 1, site 129", "atoms_with_no_defect": "In12 Zn60 O78", "side_Å": 12.31, "film's_density_g/cm³": 5.92}, "charge": "−1", "hydrogen_is": "a hydroxyl", "atoms_within_4_Å_of_the_defect_or_described_below,_by_their_numbers_in_this_cell,_xyz_in_Å": "H 150: 0.00 0.00 0.00; O 79: -0.61 -0.67 -0.37; In 3: 0.46 2.19 -0.58; Zn 17: 0.60 -1.55 -1.72; Zn 20: -1.25 -1.59 1.42; Zn 43: 2.47 0.52 0.29; Zn 69: -1.92 0.10 -1.71; O 126: -0.84 2.12 1.76; O 89: -1.02 1.83 -2.19; O 129: 0.53 -2.09 2.14; O 138: 0.91 -0.24 -3.11; O 73: 2.00 -2.49 -0.81; O 75: -2.91 -0.50 1.58; Zn 30: -1.79 0.78 2.77; Zn 56: 2.15 -2.57 1.13; O 147: 2.97 -0.48 2.01; O 124: -2.25 -2.86 0.22; O 106: 3.69 -0.13 -1.17; O 139: 2.09 2.72 -1.95; O 78: -3.73 -0.45 -1.35", "about_this_form": ["Its H is bonded as at charge +1, and metals nearby trap the two further electrons. Except in Ga-rich films with no In, such forms nearly always lie over their site's form at +1 in HSE06, even with the Fermi level at the conduction edge."], "atoms": [{"line": "O 1s of atom 79", "is": "a hydroxyl's O", "neighbours_(and_how_many_O_each_metal_has)": "Zn at 2.01 Å (4 O), Zn at 2.03 Å (4 O), Zn at 2.10 Å (4 O); H at 0.977 Å", "from_the_defect_Å": 0.98, "in_the_perfect_film": "Zn at 1.97 Å (4 O), Zn at 2.00 Å (4 O), Zn at 2.05 Å (4 O), In at 2.17 Å (5 O)", "moved_from_there_Å": 0.47, "initial-state_shift_in_r²SCAN_eV": 0.99, "of_which_the_change_from_the_perfect_film_eV": 0.69, "shift_with_the_hole_eV": {"r²SCAN": 1.47, "LAK": 1.55, "HSE06": 1.49}}, {"line": "In 3d of atom 3", "is": "a metal with a share of the trapped electrons", "neighbours": "O at 2.09, 2.19 and 2.22 Å; nearest metal Zn at 2.75 Å", "from_the_defect_Å": 2.31, "in_the_perfect_film": "O at 2.12, 2.13, 2.14, 2.17 and 2.24 Å; nearest metal Zn at 2.79 Å", "moved_from_there_Å": 0.6, "s_electrons_gained_in_r²SCAN": 0.15, "initial-state_shift_in_r²SCAN_eV": 0.27, "of_which_the_change_from_the_perfect_film_eV": 0.06, "shift_with_the_hole_eV": {"r²SCAN": -0.24, "LAK": -0.26, "HSE06": -0.28}}, {"line": "Zn 2p of atom 43", "is": "a metal with a share of the trapped electrons", "neighbours": "O at 2.01, 2.05 and 2.21 Å; nearest metal Zn at 2.68 Å", "from_the_defect_Å": 2.54, "in_the_perfect_film": "O at 1.98, 1.99, 2.01 and 2.13 Å; nearest metal Zn at 2.64 Å", "moved_from_there_Å": 0.54, "s_electrons_gained_in_r²SCAN": 0.07, "initial-state_shift_in_r²SCAN_eV": 1.14, "of_which_the_change_from_the_perfect_film_eV": 0.19, "shift_with_the_hole_eV": {"r²SCAN": 0.52, "LAK": 0.52, "HSE06": 0.5}}], "other_atoms_within_4_Å": {"columns": "the atom (and its neighbours), its distance from the defect in Å, its initial-state shift in r²SCAN, and the change in that from the perfect film, in eV", "rows": ["Zn 17 (4 O) 2.39 0.06 -0.01", "Zn 20 (4 O) 2.46 0.19 0.12", "Zn 69 (4 O) 2.57 0.26 0.10", "O 126 (Zn3, was InZn3) 2.88 -0.02 -0.47", "O 89 (InZn3) 3.03 0.40 0.15", "O 129 (Zn4) 3.04 0.22 -0.11", "O 138 (InZn3) 3.25 0.08 -0.07", "O 73 (Zn4) 3.29 -0.02 -0.14", "O 75 (InZn3) 3.35 -0.50 0.06", "Zn 30 (4 O) 3.39 -0.13 -0.01", "Zn 56 (5 O) 3.53 0.15 -0.01", "O 147 (Zn5) 3.61 0.40 -0.19", "O 124 (InZn3) 3.65 -0.11 -0.12", "O 106 (InZn3, was Zn4) 3.87 0.19 0.00", "O 139 (In2Zn2) 3.95 0.11 -0.89", "O 78 (InZn3) 3.99 -0.26 0.02"]}, "initial-state_shifts_in_r²SCAN_of_the_cell's_77_O_other_than_a_hydroxyl's": {"mean_change_from_the_perfect_film_of_the_11_within_4_Å_eV": -0.16, "greatest_eV": {"here": 0.43, "at_the_same_sites_in_the_perfect_film": 1.0}, "number_over_+0.8_eV": {"here": 0, "at_the_same_sites_in_the_perfect_film": 1}}, "rough_addition_to_the_shifts_beside_the_defect_if_it_were_alone,_with_no_background_or_free_carriers,_as_a_point_charge_in_the_film's_calculated_static_permittivity_eV": -0.23, "mean_seconds_for_one_hole_on_16_vCPUs,_with_the_last_two_starting_from_r²SCAN's_orbitals": {"the start in PBEsol": 146, "r²SCAN": 239, "LAK": 326, "HSE06": 1682}, "run_times": ["r²SCAN ground state, with core levels and field gradients, in VASP, 2 runs (150 to 151 atoms): 479 to 497 s each on 16 vCPUs (AMD EPYC).", "single points with a core hole in r²SCAN, then LAK, then HSE06, in VASP, 3 runs (151 atoms): 2,337 to 2,443 s each on 16 vCPUs (AMD EPYC).", "LAK ground state, with core levels and field gradients, in VASP (151 atoms): 442 s on 16 vCPUs (AMD EPYC).", "HSE06 ground state, with core levels and field gradients, in VASP (151 atoms): 1,653 s on 16 vCPUs (AMD EPYC)."]}